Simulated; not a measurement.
{"formula": "Sc2RhPd", "space_group": "P4/mmm", "property": "Bader charges", "method": {"name": "r²SCAN, with Bader's analysis of the density", "program": "our DFT code", "known_error": "In our tests on over 100 crystals, our DFT code's and VASP's mean charges of an element differed by 0.01 e in the median, and by about 0.3 e at most, in perchlorates, where our DFT code's match a calculation with all the electrons."}, "notes": ["A Bader charge is not an oxidation state: in a salt it's usually smaller, and in an alloy it also counts how the atoms share the space.", "Our own script averages the atoms' charges, and gives any maximum of the density on a bond between two like atoms of a non-metal or metalloid to those atoms.", "Electrons between the atoms, as in an electride, count as an atom's unless the density has a maximum there."], "caution": "The crystal's structure or ground state is in some doubt; see the notes after the results.", "values": {"mean_charges_e": {"Sc": 1.59, "Rh": -1.68, "Pd": -1.5}, "mean_basin_volumes_Å3": {"Sc": 10.5, "Rh": 23.9, "Pd": 23.9}}, "structure": {"cell": {"a": 3.212, "c": 6.671}, "sites": [["Sc", "2g", 0, 0, 0.2433], ["Rh", "1c", 0.5, 0.5, 0], ["Pd", "1d", 0.5, 0.5, 0.5]], "relaxed_in": "r²SCAN", "starting_structure": "a calculated one from the Alexandria database"}, "ground_state": {"method": "r²SCAN", "program": "our DFT code", "energy_above_hull_meV_per_atom": 6, "magnetic_order": "none"}, "notes_on_the_results": {"notes": ["The remaining notes are on the crystal's structure and ground state.", "Learned potentials relaxed some other structures of this formula and put them higher, and DFT didn't calculate them, so one may still be lower."]}, "run_times": {"this_property": ["Our DFT code, r²SCAN single point with Bader charges (4 atoms, 3,072 k-points): 19 s on 4 vCPUs (AMD EPYC)."]}}